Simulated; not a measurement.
{"material": "Pm-3n Nb₃Te(100) on Fm-3m HfN(100)", "family": "joints between two conductors", "design": {"substrate": "HfN", "film": "Nb3Te", "fit": 1}, "method": "One abrupt interface between two stoichiometric slabs in vacuum, at 0 K, with the film strained to the substrate. Indices are on the axes of each space group's standard setting. Each crystal was relaxed beforehand in r²SCAN+rVV10 in VASP. The learned potential PET-MAD ranked its faces and endings, and with D3 chose the arrangement, and but for magnetic metals and some other magnets set the film's thinning and inner displacements and each slab's far face, which DFT holds as they are. r²SCAN+rVV10 in our DFT code (PAW, 480 eV, dipole correction) relaxed up to 6 Å on each side of the interface, and the same atoms of each slab alone, for up to three pairs of endings. The values are those of the pair with the highest work of separation less the cost of its two cuts, which is the potential's less what the bare slabs gain in DFT.", "check_against_measurements": {"summary": "The works were compared with published values for 30 pairs. The 6 pairs of solid elements, whose values rest on estimated surface energies, were 0.27 J/m² off (root mean square), but the 24 of a metal on a carbide, nitride or boride, mostly measured as liquid drops and then raised by 28% (the median by which the solid metals' calculated surface energies exceed their liquids' measured surface tensions), were 1.3 J/m² too high on average, and their differences hardly beat predicting none (1.15 against 1.26 J/m²). The work functions of 41 faces, nearly all of elements, were 0.31 eV off, and 0.11 eV too low on average. Works between other compounds, and the distance, are unchecked. About a fifth of the library was added after this comparison: most of its magnets, ordered alloys and semimetals, every crystal of over 24 atoms, and those with Pr, Nd or a noble gas.", "properties": {"work of separation": {"bar": "missed, with an error in a change of 1.18 J/m², against a bar of 0.45 and 1.44 for predicting no change", "least_change_taken_as_resolved": "1.45 J/m²"}, "contact potential": {"bar": "missed, with an error in a change of 0.41 eV, against a bar of 0.30 and 0.82 for predicting no change", "least_change_taken_as_resolved": "0.45 eV"}}}, "warnings": ["Nothing tests how far the two crystals would react in time, or whether this interface could be grown. Other faces, endings or oxygen contents can give very different values."], "caution": "Some of these results are doubtful; see the notes after them.", "substrate": {"formula": "HfN", "space_group": "Fm-3m", "lattice_lengths_A": [4.514, 4.514, 4.514], "face": "(100)", "cells_in_the_ending": 1, "outer_planes_before_relaxing": "HfN, HfN at 2.3 Å", "on_the_relaxed_bare_face": "each element's outermost atom lies at a depth of 0.0 Å for N and 0.1 Å for Hf", "bare_work_function_eV": 2.2}, "film": {"formula": "Nb3Te", "space_group": "Pm-3n", "lattice_lengths_A": [5.254, 5.254, 5.254], "face": "(100)", "cells_in_the_ending": 1, "outer_planes_before_relaxing": "Nb, Nb₂Te at 1.3 Å, Nb at 2.6 Å", "on_the_relaxed_bare_face": "each element's outermost atom lies at a depth of 0.0 Å for Nb and 1.0 Å for Te", "note": "The lattice lengths are the unstrained crystal's, and the bare levels the strained film's.", "bare_work_function_eV": 3.69}, "fit": "2 cells of Nb₃Te(100) on 5 of HfN(100), with [01-1] along [01-3], in 50.9 Å² and 100 atoms; the film is strained by −3.9% and −3.9% in the plane and +2.2% along its normal", "values": {"work_of_separation_J_per_m2": 2.73, "shortest_distance_across_A": 2.2, "contact_potential_eV": 1.49}, "standard_errors": {}, "definitions": {"work_of_separation_J_per_m2": "The energy to part the interface into two relaxed slabs, with the film still strained.", "shortest_distance_across_A": "The shortest distance between an atom of the substrate and one of the film.", "contact_potential_eV": "The film's work function less the substrate's, on the bare faces that join."}, "search": ["the learned potential PET-MAD, with D3's dispersion, relaxed 32 placings of 2 pairs of endings, and has a work of separation of 2.84 J/m² for this one", "HfN ends, before relaxing and in one cell of its face, in HfN, HfN at 2.3 Å", "Nb₃Te ends, before relaxing and in one cell of its face, in Nb, Nb₂Te at 1.3 Å, Nb at 2.6 Å"], "other_endings": ["in the same DFT with Nb₃Te ending in Nb₂Te, Nb at 1.3 Å, Nb₂Te at 2.6 Å, which ranks 0.53 J/m² behind: contact potential +1.81 eV and work of separation 2.20 J/m², with a bare work function of 4.01 eV for Nb₃Te and Nb–N nearest across (its joined cell's furthest atom, of Nb, moved 0.52 Å)"], "bonding": "shortest distance across 2.20 Å (Nb–N, the film's atom first); contacts within 1.17 times their covalent radii and 0.7 Å of both atoms' shortest: Nb–N 5.9 per nm² at 2.20–2.24 Å, Nb–Hf 5.9 per nm² at 2.84–3.52 Å, Te–Hf 3.9 per nm² at 3.47–3.53 Å", "structure": {"cell_A": [[3.192, 6.384, 0.0], [-6.384, 3.192, 0.0], [0.0, 0.0, 40.32]], "symbols": "Hf N Hf N Hf N Hf N Hf N Hf N Hf N Hf N Hf N Hf N Hf N Hf N Hf N Hf N Hf N Hf N Hf N Hf N Hf N Hf N Hf N Hf N Hf N Hf N Hf N Hf N Hf N Hf N Hf N Hf N Nb Nb Te Nb Nb Nb Te Nb Nb Nb Te Nb Nb Nb Te Nb Nb Nb Te Nb Nb Nb Te Nb Nb Nb Te Nb Nb Nb Te Nb Nb Nb Te Nb Nb Nb Te Nb", "substrate_atoms": 60, "positions_from_the_learned_potential_A": [[-1.59, 4.79, 7.43], [-3.19, 3.19, 7.23], [-3.19, 3.19, 9.59], [-1.59, 4.79, 9.56], [-1.6, 4.79, 11.84], [-3.19, 3.19, 11.84], [-3.19, 3.2, 14.08], [-1.59, 4.79, 14.06], [-1.6, 4.79, 16.32], [-3.19, 3.19, 16.41], [-3.2, 3.25, 18.72], [-1.61, 4.78, 18.48], [-1.59, 7.98, 7.43], [-3.19, 6.38, 7.23], [-3.19, 6.38, 9.59], [-1.59, 7.98, 9.56], [-1.6, 7.98, 11.84], [-3.19, 6.38, 11.84], [-3.19, 6.38, 14.09], [-1.6, 7.98, 14.09], [-1.59, 7.97, 16.36], [-3.2, 6.39, 16.41], [-3.21, 6.33, 18.72], [-1.59, 7.98, 18.54], [-4.78, 4.79, 7.43], [-6.38, 3.19, 7.23], [-6.38, 3.19, 9.59], [-4.78, 4.79, 9.56], [-4.79, 4.79, 11.84], [0.0, 0.0, 11.84], [-6.38, 3.19, 14.09], [-4.79, 4.79, 14.07], [-4.78, 4.78, 16.32], [-3.19, 9.57, 16.4], [-6.36, 3.22, 18.67], [-4.78, 4.78, 18.5], [1.6, 4.79, 7.43], [0.01, 3.19, 7.23], [0.0, 3.19, 9.59], [1.6, 4.79, 9.56], [1.6, 4.79, 11.84], [-0.0, 3.19, 11.84], [-0.0, 3.19, 14.09], [1.6, 4.79, 14.1], [1.59, 4.79, 16.36], [0.0, 3.19, 16.4], [0.02, 3.21, 18.66], [1.6, 4.77, 18.59], [-1.59, 1.6, 7.43], [0.01, 6.38, 7.23], [0.0, 6.38, 9.59], [-1.59, 1.6, 9.56], [-1.6, 1.6, 11.84], [-0.0, 6.38, 11.84], [-0.0, 6.38, 14.09], [-1.6, 1.59, 14.08], [-1.6, 1.61, 16.34], [0.0, 6.39, 16.41], [-0.0, 6.37, 18.71], [-1.6, 1.62, 18.5], [0.61, 7.21, 32.63], [1.45, 4.71, 32.63], [-6.15, 3.56, 33.09], [-0.57, 2.76, 31.58], [2.24, 6.36, 30.18], [-4.97, 3.96, 30.19], [-2.96, 1.96, 30.07], [-0.56, 2.76, 28.84], [0.63, 7.16, 27.48], [1.43, 4.75, 27.48], [-6.15, 3.56, 27.48], [-0.55, 2.76, 26.11], [2.25, 6.37, 24.87], [-4.95, 3.96, 24.81], [-2.96, 1.98, 24.84], [-0.54, 2.75, 23.37], [0.65, 6.84, 22.47], [1.75, 4.84, 20.79], [-6.07, 3.54, 22.11], [-1.46, 1.86, 20.68], [-4.18, 5.62, 32.63], [-3.34, 3.11, 32.63], [-1.36, 5.16, 33.09], [-2.16, 7.55, 31.58], [-2.55, 4.76, 30.18], [-0.18, 5.55, 30.19], [-4.56, 6.75, 30.07], [-2.16, 7.55, 28.84], [-4.16, 5.57, 27.48], [-3.36, 3.15, 27.48], [-1.36, 5.16, 27.48], [-2.17, 7.54, 26.12], [-2.55, 4.77, 24.79], [-0.2, 5.55, 24.86], [-4.57, 6.76, 24.76], [-2.18, 7.5, 23.44], [-4.13, 5.74, 22.0], [-3.32, 3.17, 22.23], [-1.34, 5.07, 21.84], [-1.66, 7.76, 20.72]], "relaxed_positions_A": [[-1.59, 4.79, 7.43], [-3.19, 3.19, 7.23], [-3.19, 3.19, 9.59], [-1.59, 4.79, 9.56], [-1.6, 4.79, 11.84], [-3.19, 3.19, 11.84], [-3.19, 3.19, 14.12], [-1.59, 4.79, 14.07], [-1.6, 4.79, 16.34], [-3.19, 3.18, 16.42], [-3.2, 3.25, 18.73], [-1.62, 4.79, 18.49], [-1.59, 7.98, 7.43], [-3.19, 6.38, 7.23], [-3.19, 6.38, 9.59], [-1.59, 7.98, 9.56], [-1.6, 7.98, 11.84], [-3.19, 6.38, 11.84], [-3.19, 6.38, 14.11], [-1.6, 7.98, 14.1], [-1.59, 7.97, 16.4], [-3.2, 6.39, 16.41], [-3.21, 6.33, 18.73], [-1.59, 7.98, 18.58], [-4.78, 4.79, 7.43], [-6.38, 3.19, 7.23], [-6.38, 3.19, 9.59], [-4.78, 4.79, 9.56], [-4.79, 4.79, 11.84], [0.0, 0.0, 11.84], [-6.39, 3.19, 14.11], [-4.79, 4.79, 14.07], [-4.78, 4.79, 16.34], [-3.19, 9.58, 16.42], [-6.37, 3.24, 18.71], [-4.79, 4.77, 18.5], [1.6, 4.79, 7.43], [0.01, 3.19, 7.23], [0.0, 3.19, 9.59], [1.6, 4.79, 9.56], [1.6, 4.79, 11.84], [0.0, 3.19, 11.84], [0.0, 3.2, 14.11], [1.6, 4.79, 14.1], [1.59, 4.8, 16.4], [0.0, 3.19, 16.41], [0.03, 3.22, 18.68], [1.61, 4.79, 18.59], [-1.59, 1.6, 7.43], [0.01, 6.38, 7.23], [0.0, 6.38, 9.59], [-1.59, 1.6, 9.56], [-1.6, 1.6, 11.84], [0.0, 6.38, 11.84], [-0.0, 6.38, 14.11], [-1.6, 1.59, 14.09], [-1.59, 1.6, 16.39], [0.0, 6.39, 16.43], [-0.01, 6.36, 18.75], [-1.59, 1.62, 18.54], [0.57, 7.21, 32.73], [1.41, 4.7, 32.73], [-6.19, 3.56, 33.2], [-0.61, 2.76, 31.68], [2.2, 6.35, 30.29], [-5.01, 3.95, 30.29], [-3.0, 1.96, 30.17], [-0.6, 2.76, 28.94], [0.59, 7.16, 27.58], [1.39, 4.74, 27.58], [-6.19, 3.56, 27.58], [-0.57, 2.76, 26.22], [2.21, 6.38, 24.94], [-4.97, 3.97, 24.91], [-3.0, 1.98, 24.9], [-0.6, 2.75, 23.48], [0.64, 6.83, 22.55], [1.77, 4.82, 20.82], [-6.11, 3.52, 22.22], [-1.43, 1.91, 20.75], [-4.22, 5.61, 32.73], [-3.38, 3.11, 32.73], [-1.4, 5.15, 33.2], [-2.2, 7.55, 31.68], [-2.59, 4.76, 30.29], [-0.22, 5.55, 30.29], [-4.59, 6.75, 30.17], [-2.2, 7.55, 28.94], [-4.2, 5.56, 27.58], [-3.4, 3.15, 27.58], [-1.4, 5.15, 27.58], [-2.22, 7.54, 26.23], [-2.56, 4.78, 24.78], [-0.23, 5.56, 25.0], [-4.61, 6.8, 24.69], [-2.18, 7.48, 23.49], [-4.15, 5.7, 22.03], [-3.34, 3.17, 22.24], [-1.28, 5.02, 21.69], [-1.71, 7.76, 20.76]], "largest_force_eV_per_A": 0.077}, "notes_on_the_results": {"warnings": ["The joined cell has rearranged, moving an atom of Nb in Nb₃Te by 1.4 Å, and another search could end elsewhere."]}, "run_times": ["structure search with the learned potential PET-MAD and D3 (100 atoms): 183 s on 16 vCPUs (AMD EPYC).", "r²SCAN+rVV10 relaxation of a slab in our DFT code, 5 runs (40 to 100 atoms): 36 to 218 s each on 16 vCPUs (AMD EPYC, Intel Xeon).", "r²SCAN+rVV10 single point of a slab in our DFT code, 5 runs (40 to 100 atoms): 45 to 413 s each on 16 vCPUs (AMD EPYC)."]}